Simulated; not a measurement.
{"what": "the Si 2p and O 1s XPS lines at a defect", "defect": "interstitial H", "place": "0.1 Å into the amorphous SiO₂ from interface 2, Si(111) under SiO₂", "stack": "SiO₂ on Si(111)", "series": ["XPS lines: interstitial H in a stack of SiO₂ on Si(111), by its depth at interface 2, Si(111) under SiO₂"], "model": "The clean cell has 273 atoms and is 11.5 × 13.3 Å in the plane. It repeats 18 Å of Si and 12 Å of amorphous SiO₂, with no vacuum. In the plane the Si has r²SCAN's lattice constant (a = 5.444 Å). The film is one small, fully bonded network of about 2.3 g/cm³, which stands in for the glass. The channel's atoms with one, two and three bonds to O number 10, 1 and 0 at interface 1, and 10, 0 and 0 at interface 2. The cell is one of 48 networks that were annealed by switching bonds under a model of springs, with six H atoms on chosen sorts of site. The learned potential PET-MAD relaxed the lowest, and r²SCAN chose among eight for a low energy, a clean gap, a small field in the channel and a usual density. The cell was aged until 47 anneals and pushes with PET-MAD proposed nothing that r²SCAN put 0.01 eV lower. r²SCAN then relaxed its atoms and its period. A real interface has many local structures, and this is only one.", "method": "XPS binding energies by ΔSCF in VASP 6.6.1, with plane waves to 420 eV and PAW potentials, in the screened hybrid HSE06, the meta-GGA r²SCAN and the GGA PBEsol, each self-consistent. A binding energy is the total energy with one core electron taken from one atom, less the ground state's, with the atoms held. The valence electrons relax about the hole. The hole is spherical and has no spin, and the other core electrons are frozen, so there are no multiplets, spin–orbit splittings, satellites or widths. The structures were relaxed beforehand in our DFT code's HSE06. The runs have the one k-point (¼, ¼, ¼). The electron leaves the cell, and the hole's periodic images are removed by this study's own solution of Komsa and Pasquarello's model, with the layers' calculated optical permittivities. That leaves a lone hole at its nearest interface, with the thick layer on each side going on for ever, and with any layer of under 8.5 Å between them as it is. No layer has free carriers. The defect has the lowest form that a search found near its site, from starts that were built by rule or proposed by learned potentials. It's named as it was built, and its bonds show what it became. Only a few of the added and near atoms have a hole. Most near ones were picked for a bond to an added atom or for the largest change of their potential in our DFT code, so they aren't typical. Each charge has the spin that a search for lower electronic states found in our DFT code, and keeps it with the hole. Of the charges that stayed at the defect, those given are up to three that HSE06 has lowest as the Fermi level crosses the gap of Si, with the one at its top, and the neutral one of a bare O vacancy. None under −4 was tried, and those over +4 only for some impurities and added protons. The defect's own images are removed by that model too, with static permittivities, and its cell is lined up with the clean stack at the far atoms. The PAW files are H, O and Si_GW. VASP's warning from BRMIX comes once, as a charged cell's run starts from neutral atoms' densities, and is harmless there. Where mixing didn't settle, a run went on by direct minimisation, and any error from FEXCP is that first try's.", "known_errors": "Against measurements, this study's HSE06 values (r²SCAN's at metals) were off on average by 0.32 eV (28.4%) in 55 shifts of atoms at interfaces or defects (with the right sign in 50 of the 51 of 0.3 eV or more), 0.33 eV (12.1%) in 16 shifts between layers (with the right sign in 16 of the 16 of 0.3 eV or more) and 0.42 eV (42% of a typical shift of 1 eV) in 38 lines counted from another element's or from a metal's Fermi level. Our marks are 25% with nine right signs in ten for each of the first two groups, and 0.5 eV for the third. By those, the first misses. Without GeO₂'s values, whose miss led us to change Ge's PAW file, the first group was 0.29 eV (26.6%) off, and the first misses. 49 more measured values have no calculated one. A measured peak's assignment to a bonding is itself often inferred, and some were measured on another shell, as Ga's and Ge's 3d. Of the shifts in the first two groups, Si's 36 were 0.20 eV (10.8%) off; O's 12 were 0.50 eV (32.1%) off. As a test of the frozen core, HSE06's shifts between gas molecules were set against all-electron ΔSCF in PySCF: Si 2p was, on average over 5 shifts, 0.26 eV (12%) too large; O 1s was, on average over 15 shifts, 0.02 eV (1%) off. In r²SCAN, a cell of twice the area moved six shifts in three clean stacks by up to 0.04 eV (4% of a shift of 1 eV), and a 4 × 4 mesh of k-points by up to 0.01. A shift between two layers includes this model's interface dipole. Its error can only be judged from the band offsets, which have the functional's own error too. In our DFT code's HSE06 its barrier for holes from Si into amorphous SiO₂, as a mean over its interfaces, is 0.90 eV (20%) under the median of 4 laboratories' measurements. Over this study's defects the size checks average 0.02, 0.03 and 0.07 eV at charges 0, ±1 and ±2 (about 9, 3 and 6% of the initial-state changes), though far-reaching forms have none. At ±3 and ±4, where few have one, the correction for the defect's images averages 0.4 eV (25%). No higher charge has one, so those are the least sure. ", "notes": ["No value is given where the hole pulls an empty level under the filled ones, and draws electrons into it, which sudden photoemission need not do. That is so in r²SCAN and PBEsol for Si24 in charge +1, and in HSE06, r²SCAN and PBEsol for Si10 in charge +1.", "No value is given where the far atoms' levels don't move as a lone hole would move them, so that its images can't be removed. That is so in PBEsol for O226 in charge +1."], "conventions": "A shift is positive where the binding energy is higher, and counts from a layer's mean line in the clean stack: Si 2p from that of the Si and O 1s from that of the amorphous SiO₂. A mean line is that of the layer's regular inner atoms, with their mean initial state and the mean screening of up to three of them. A shift's initial-state part is that of the core's Kohn–Sham level in the ground state, and its final-state part is the rest, which comes from how the hole is screened. Each binding energy is calculated as a difference from the same line in a gas, and put on an absolute scale by the measured Si 2p at 107.3 eV in SiH₄ (as given in Ozaki, arXiv:1607.05544, 2016) and O 1s at 539.9 eV in H₂O (as given in Huang, J. Chem. Theory Comput., 20, 7990, 2024). A shift uses no measured value. The valence edge of Si is its bulk's, at the layer's middle in the clean stack, in each functional's own bands, and a crystal's includes spin–orbit coupling. Its distance from this cell's last filled level is our DFT code's, with r²SCAN's for PBEsol. A measurement from the Fermi level is higher by that level's height over the edge. An IAO charge is an atom's charge in our DFT code's intrinsic atomic orbitals, in HSE06, without the hole. Atoms keep their numbers in the clean stack. A depth counts from the plane that divides two layers, which an interface's own atoms can lie on either side of. Both interfaces are Si(111) under SiO₂. Added atoms follow the last. A change is an atom's binding energy with the defect, less its own in the clean stack. Places in Å count from the defect's centre, with z across the layers. A size check is what a cell of twice the area, relaxed again, would add to a line's initial-state part, going by the potential at that atom in our DFT code's HSE06. The values don't include it.", "mean_lines_of_the_clean_stack": [{"line": "Si 2p", "layer": "Si", "inner_atoms": 96, "of_which_a_hole_counts_in_the_mean": 1, "shift_eV": "the zero", "Si 2p binding energy from the valence edge of Si, eV": {"HSE06": 99.15, "r²SCAN": 99.3, "PBEsol": 99.62}, "standard_deviation_of_their_initial_state_shifts_in_PBEsol_eV": 0.06, "slope_of_the_layer's_initial_state_shifts_along_z_in_PBEsol_eV_per_nm": 0.0, "part of the line that is screening by the other layers, in the continuum model, eV": 0.03}, {"line": "Si 2p", "layer": "amorphous SiO₂", "inner_atoms": 20, "of_which_a_hole_counts_in_the_mean": 3, "shift_eV": {"HSE06": 3.85, "r²SCAN": 3.96, "PBEsol": 3.58}, "Si 2p binding energy from the valence edge of Si, eV": {"HSE06": 103.0, "r²SCAN": 103.26, "PBEsol": 103.21}, "standard_deviation_of_their_initial_state_shifts_in_PBEsol_eV": 0.15, "slope_of_the_layer's_initial_state_shifts_along_z_in_PBEsol_eV_per_nm": 0.16, "part of the line that is screening by the other layers, in the continuum model, eV": -0.21}, {"line": "O 1s", "layer": "amorphous SiO₂", "inner_atoms": 45, "of_which_a_hole_counts_in_the_mean": 3, "shift_eV": "the zero", "O 1s binding energy from the valence edge of Si, eV": {"HSE06": 532.16, "r²SCAN": 532.48, "PBEsol": 532.66}, "standard_deviation_of_their_initial_state_shifts_in_PBEsol_eV": 0.13, "slope_of_the_layer's_initial_state_shifts_along_z_in_PBEsol_eV_per_nm": 0.16, "part of the line that is screening by the other layers, in the continuum model, eV": -0.2}], "the_same_atoms_in_the_clean_stack": [{"atom": "Si24", "place": "1.4 Å into the Si from interface 2", "bonds_angstrom": {"Si7": 2.368, "Si12": 2.375, "Si10": 2.396, "Si36": 2.4}, "iao_charge": -0.15, "Si 2p shift, eV": {"HSE06": -0.05, "r²SCAN": -0.07, "PBEsol": -0.07}, "parts_of_PBEsol's_shift_eV": {"initial_state": -0.16, "final_state": 0.09}}, {"atom": "Si10", "place": "0.7 Å into the Si from interface 2", "bonds_angstrom": {"O226": 1.652, "Si22": 2.337, "Si17": 2.349, "Si24": 2.396}, "iao_charge": 0.59, "Si 2p shift, eV": {"HSE06": 0.97, "r²SCAN": 0.98, "PBEsol": 0.86}, "parts_of_PBEsol's_shift_eV": {"initial_state": 0.52, "final_state": 0.34}}, {"atom": "O226", "place": "0.9 Å into the amorphous SiO₂ from interface 2", "bonds_angstrom": {"Si185": 1.605, "Si10": 1.652}, "bond_angles_degrees": [151], "iao_charge": -0.9, "O 1s shift, eV": {"HSE06": -0.9, "r²SCAN": -0.91, "PBEsol": -0.91}, "parts_of_PBEsol's_shift_eV": {"initial_state": 0.13, "final_state": -1.04}}], "with_the_defect": [{"charge": "+1", "net_spin_moment_mu_B": 0, "Fermi levels at which our DFT code's HSE06 has it lowest of the charges that stayed at the defect, in eV over the valence edge of Si where that layer comes nearest, in a gap of 1.13 eV": [0.0, 0.89], "place": "0.7 Å into the Si from interface 2", "new_bonds_angstrom": {"Si10–H274": 1.65, "Si24–H274": 1.61}, "broken_bonds_angstrom": {"Si10–Si24": 3.18}, "atoms_with_a_hole": [{"atom": "Si24", "which": "bonded to the added H", "place": "1.5 Å into the Si from interface 2", "bonds_angstrom": {"H274": 1.61, "Si7": 2.352, "Si12": 2.355, "Si36": 2.371}, "iao_charge": 0.1, "Si 2p shift, eV": {"HSE06": 1.12}, "change_eV": {"HSE06": 1.18}, "size_check_eV": -0.01}, {"atom": "Si10", "which": "bonded to the added H", "place": "0.6 Å into the Si from interface 2", "bonds_angstrom": {"O226": 1.616, "H274": 1.649, "Si22": 2.306, "Si17": 2.32}, "iao_charge": 0.8, "size_check_eV": 0.01}, {"atom": "O226", "which": "2.5 Å from the defect's centre", "place": "1.0 Å into the amorphous SiO₂ from interface 2", "bonds_angstrom": {"Si10": 1.616, "Si185": 1.624}, "bond_angles_degrees": [148], "iao_charge": -0.89, "O 1s shift, eV": {"HSE06": -0.08, "r²SCAN": -0.14}, "change_eV": {"HSE06": 0.82, "r²SCAN": 0.77}, "size_check_eV": 0.01}], "near_atoms_angstrom": {"H274": [0.0, 0.0, 0.0], "Si24": [1.23, -0.7, 0.77], "Si10": [-1.4, 0.86, -0.1], "O226": [-1.56, 1.09, -1.7], "Si12": [3.02, 0.6, -0.04], "Si7": [0.99, -2.95, 0.14], "Si17": [-2.97, -0.59, 0.82], "Si22": [-0.99, 2.93, 0.82], "Si36": [0.97, -0.54, 3.12], "O237": [1.66, -1.2, -2.83], "Si185": [-1.5, 0.45, -3.19], "O262": [3.09, 0.67, -1.68], "O219": [-1.59, -1.14, -3.02], "O260": [0.89, -3.24, -1.46], "O263": [-0.11, 0.85, -3.85], "Si8": [0.97, 3.86, -0.08], "Si11": [-2.9, -2.79, 0.0]}, "PBEsol's initial-state changes of the near atoms' lines, with no hole, eV": {"Si24 2p": 1.02, "Si10 2p": 0.96, "O226 1s": 0.75, "Si12 2p": 0.43, "Si7 2p": 0.43, "Si17 2p": 0.52, "Si22 2p": 0.49, "Si36 2p": 0.39, "O237 1s": 0.37, "Si185 2p": 0.47, "O262 1s": 0.42, "O219 1s": 0.43, "O260 1s": 0.42, "O263 1s": 0.46, "Si8 2p": 0.4, "Si11 2p": 0.41}}, {"charge": "−1", "net_spin_moment_mu_B": 0, "Fermi levels at which our DFT code's HSE06 has it lowest of the charges that stayed at the defect, in eV over the valence edge of Si where that layer comes nearest, in a gap of 1.13 eV": [0.9, 1.13], "place": "0.6 Å into the amorphous SiO₂ from interface 2", "new_bonds_angstrom": {"Si10–H274": 1.5}, "atoms_with_a_hole": [{"atom": "Si24", "which": "2.5 Å from the defect's centre", "place": "1.6 Å into the Si from interface 2", "bonds_angstrom": {"Si36": 2.315, "Si7": 2.359, "Si12": 2.367, "Si10": 2.538}, "iao_charge": -0.25, "Si 2p shift, eV": {"HSE06": -1.33, "r²SCAN": -1.3, "PBEsol": -1.17}, "parts_of_PBEsol's_shift_eV": {"initial_state": -1.19, "final_state": 0.02}, "change_eV": {"HSE06": -1.27, "r²SCAN": -1.23, "PBEsol": -1.1}, "parts_of_PBEsol's_change_eV": {"initial_state": -1.03, "final_state": -0.07}, "size_check_eV": 0.0}, {"atom": "Si10", "which": "bonded to the added H", "place": "0.4 Å into the Si from interface 2", "bonds_angstrom": {"H274": 1.502, "O226": 1.753, "Si22": 2.348, "Si17": 2.386, "Si24": 2.538}, "iao_charge": 0.54, "Si 2p shift, eV": {"HSE06": 0.07, "r²SCAN": 0.1, "PBEsol": 0.04}, "parts_of_PBEsol's_shift_eV": {"initial_state": -0.31, "final_state": 0.35}, "change_eV": {"HSE06": -0.9, "r²SCAN": -0.88, "PBEsol": -0.82}, "parts_of_PBEsol's_change_eV": {"initial_state": -0.83, "final_state": 0.01}, "size_check_eV": 0.01}, {"atom": "O226", "which": "2.3 Å from the defect's centre", "place": "1.0 Å into the amorphous SiO₂ from interface 2", "bonds_angstrom": {"Si185": 1.603, "Si10": 1.753}, "bond_angles_degrees": [116], "iao_charge": -0.95, "O 1s shift, eV": {"HSE06": -2.44, "r²SCAN": -2.42, "PBEsol": -2.3}, "parts_of_PBEsol's_shift_eV": {"initial_state": -1.02, "final_state": -1.28}, "change_eV": {"HSE06": -1.54, "r²SCAN": -1.51, "PBEsol": -1.39}, "parts_of_PBEsol's_change_eV": {"initial_state": -1.15, "final_state": -0.24}, "size_check_eV": 0.0}], "near_atoms_angstrom": {"H274": [0.0, 0.0, 0.0], "Si10": [-1.04, 0.47, 0.97], "O226": [-2.01, 1.05, -0.36], "Si24": [0.83, -0.69, 2.24], "Si185": [-1.7, 0.4, -1.8], "O263": [-0.3, 0.85, -2.46], "O219": [-1.68, -1.21, -1.68], "O237": [1.54, -1.45, -1.89], "O262": [2.83, 0.24, -0.25], "Si12": [2.83, 0.26, 1.4], "Si177": [2.75, -0.38, -1.73], "O260": [0.85, -3.16, -0.06], "Si22": [-0.93, 2.56, 2.05], "Si7": [0.97, -2.94, 1.57], "Si17": [-2.8, -0.73, 2.05], "O198": [0.95, 3.5, -0.38], "Si180": [0.96, 1.42, -3.27]}, "PBEsol's initial-state changes of the near atoms' lines, with no hole, eV": {"Si10 2p": -0.83, "O226 1s": -1.15, "Si24 2p": -1.03, "Si185 2p": -0.63, "O263 1s": -0.33, "O219 1s": -0.5, "O237 1s": -0.46, "O262 1s": -0.4, "Si12 2p": -0.45, "Si177 2p": -0.34, "O260 1s": -0.41, "Si22 2p": -0.37, "Si7 2p": -0.46, "Si17 2p": -0.36, "O198 1s": -0.3, "Si180 2p": -0.32}}], "agreement_of_the_functionals_on_the_changes": {"margin": 0.1, "all methods": {"on_each_atom's_sign": {"agree": 4, "disagree": 0}, "on_each_pair's_order": {"agree": 6, "disagree": 0}}, "r²SCAN against HSE06": {"on_each_atom's_sign": {"agree": 4, "disagree": 0}, "on_each_pair's_order": {"agree": 6, "disagree": 0}, "mean_difference": 0.01, "mean_absolute_difference_as_percent_of_the_mean_size": 3.1, "mean_absolute_difference_in_changes_between_atoms_as_percent_of_their_mean_size": 3.8}, "PBEsol against HSE06": {"on_each_atom's_sign": {"agree": 3, "disagree": 0}, "on_each_pair's_order": {"agree": 3, "disagree": 0}, "mean_difference": 0.133, "mean_absolute_difference_as_percent_of_the_mean_size": 10.8, "mean_absolute_difference_in_changes_between_atoms_as_percent_of_their_mean_size": 14.1}}, "median minutes for one hole on 32 CPUs, with each functional starting from the last one's orbitals": {"PBEsol": 5.7, "r²SCAN": 5.6, "HSE06": 21.9}, "run_times": ["single points of the ground state in VASP, in PBEsol, then r²SCAN, then HSE06, 3 runs (273 to 274 atoms): 2,963 to 3,846 s each on 32 vCPUs (AMD EPYC, Intel Xeon).", "single points with a core hole in VASP, in PBEsol, then r²SCAN, then HSE06, 16 runs (273 to 274 atoms): 1,346 to 5,317 s each on 32 vCPUs (AMD EPYC, Intel Xeon)."]}